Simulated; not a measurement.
{"formula": "NaNbN2", "space_group": "R-3m", "property": "surface energy and band edges", "of": {"face": "(0 0 0 1)", "termination": "half a plane of Na, with N at 1.72 Å beneath it as cut"}, "method": {"name": "r²SCAN on a slab, with HSE06 for the band edges that are marked so", "program": "dft", "known_error": "In our tests on ten faces, ionisation energies were on average 0.4 eV off in HSE06 and 0.8 in r²SCAN, and up to 1.1 and 1.7 too low (MgO), and seven faces' affinities 0.3 and 0.4 eV off on average, and up to 0.9 and 1.2; the surface energy is untested."}, "notes": ["The band edges are the crystal's own, and leave out the face's states in the gap.", "The cut leaves half of one plane on each side, and a face that ends in a whole plane can have very different values.", "The cut breaks 35.4 Na–N (2.50 Å) bonds per nm², for the two new faces together.", "The slab is bare and stoichiometric. A learned potential (PET-OMat) chose its cut and starting positions, from which r²SCAN relaxed it, with its middle held. A reconstruction may have been missed.", "The remaining notes are on the crystal's structure and ground state.", "A real form can lie above another if it is made at high pressure or temperature. DFT can also misrank two forms, as r²SCAN puts rutile above anatase, and hcp Co above bcc.", "The gap in r²SCAN is typically 20 to 30% too narrow, by our tests."], "caution": "Some of these results are doubtful; see the notes after them.", "values": {"surface_energy_J_per_m2": null, "ionisation_energy_eV": 1.2, "electron_affinity_eV": -0.13, "ionisation_energy_hse06_eV": 1.41, "electron_affinity_hse06_eV": -0.49, "gap_at_face_eV": 0.33, "empty_surface_states_below_conduction_bottom_eV": 1.0, "tensile_surface_stress_averaged_over_directions_N_per_m": -1.9, "outer_atoms_move_out_from_slab_middle_A": {"Na": -0.27}}, "structure": {"cell": {"a": 3.126, "c": 16.883}, "sites": [["Na", "3a", 0, 0, 0], ["Nb", "3b", 0, 0, 0.5], ["N", "6c", 0, 0, 0.2312]], "relaxed_in": "r²SCAN", "starting_structure": "a calculated one from the Materials Project", "slab": {"atoms": 32, "thickness_A": 22.5, "surface_cell": {"a": 3.13, "b": 5.41, "gamma": 90.0}}}, "ground_state": {"method": "r²SCAN", "program": "dft", "energy_above_hull_meV_per_atom": 12, "magnetic_order": "none"}, "notes_on_the_results": {"notes": ["The ionisation energy lies outside the usual range, so it may be wrong.", "Relaxed in a learned potential, the crystal would itself distort in this face's cell. That may have lowered the surface energy by up to 0.14 J/m², so it isn't given as a value. The slab's free planes may have distorted too, so its other values are less sure.", "The lowest of the face's empty states lies only 0.87 eV under the vacuum level, and so may reach well outside the face.", "The remaining notes are on the crystal's structure and ground state.", "The crystal lies 12 meV per atom above another structure of this formula, one from our own calculations in space group P2/c."]}, "run_times": {"this_property": ["The learned potential PET-OMat, first guess at the structure, which DFT may not use (4 atoms): 11 s on 4 vCPUs (AMD EPYC).", "The learned potential PET-OMat, screening and relaxations of candidate slabs, 4 runs (at most 128 atoms): from 34 s (1 face) to 2.2 min (12 faces) on 16 vCPUs, summing to 4.5 min.", "r²SCAN relaxation in a fixed cell, 6 runs (cell with vacuum): from 13 s (24 atoms, 18 k-points, 8 steps) to 95 s (80 atoms, 6 k-points, 10 steps) on 16 vCPUs, summing to 4.0 min.", "r²SCAN single point, 8 runs (cell with vacuum): from 6 s (56 atoms, 4 k-points) to 67 s (64 atoms, 16 k-points) on 16 vCPUs, summing to 4.2 min.", "r²SCAN single point, 4 runs: from 8 s (8 atoms, 168 k-points) to 18 s (24 atoms, 18 k-points, cell with vacuum) on 4 vCPUs (Intel Xeon), summing to 54 s.", "r²SCAN single point with band energies, 3 runs (cell with vacuum): from 13 s (32 atoms, 54 k-points, bands at 37 k-points) to 32 s (80 atoms, 12 k-points, bands at 20 k-points) on 16 vCPUs (AMD EPYC), summing to 75 s.", "r²SCAN single point with band energies, 2 runs (4 atoms, bands at 1 k-point): 5 s (196 k-points) and 6 s (432 k-points) on 4 vCPUs (Intel Xeon).", "HSE06 single point with band energies (4 atoms, 432 k-points, bands at 5 k-points): 10 s on 16 vCPUs (AMD EPYC).", "HSE06 single point, 3 runs (cell with vacuum): from 32 s (24 atoms, 18 k-points) to 1.9 min (48 atoms, 6 k-points) on 16 vCPUs (Intel Xeon), summing to 3.6 min.", "Together these used 4.8 vCPU-hours.", "These runs were for 3 cuts of its faces together."]}}